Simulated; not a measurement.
{"series": "On LaF₃(0001), one La atom takes 2 of an anionic ligand in exchange for the surface's halide", "what_changes": "the ligand", "about": "These values are gathered from the members' own records, and the series may have further members that aren't given here. A pair of members is compared in the methods that have both. The methods disagree on it if two put it in opposite orders, each by more than any stated margin, and it's otherwise too close to tell if one is within that margin. Signs are counted likewise. A percentage is null where the mean size is within the margin. Agreement between methods doesn't show that they're right.", "quantities": [{"quantity": "the energy to take up the last ligand from its acid, in eV", "methods_and_checks": ["A model of a step in thermal atomic layer etching. Materials and reagents are varied systematically, so this pair needn't be a known or workable etch. Each value is the energy of its equation's right side less the left, so a large positive one is a very unfavourable step. What isn't in square brackets is a gas. Each gas is the one written molecule, though some would condense or form dimers, as those of Al and Ga do strongly. Plane-wave PAW DFT, with no zero-point terms. Learned potentials proposed the structures, r²SCAN+rVV10 converged them, and any other method is a single point on those. RPBE has no dispersion term, so can put a state that dispersion binds, as it does a large adsorbed molecule, far too high. This sort missed our check against the temperatures at which chlorosilanes and TiCl₄ begin to etch fluoride powders, which tests only an order. Over 17 cases, the energy of an atom's whole removal from one flat face in r²SCAN+rVV10 put 28 of 38 like pairs (74%) in the measured order, where the mark was 75% and chance gives 50%. Those cases rest on seven slabs, and no other ligand or sort of surface was tested. With two or more ligands on the atom, one search alone can miss a far lower form. "], "members": [{"member": "Br", "note": "[La with 1 Br] + HBr → [La with 2 Br] + HF.", "r²SCAN+rVV10": -0.21, "HSE06-D3(BJ)": -0.42, "rev-vdW-DF2": -0.13, "RPBE": 0.06, "ωB97M-V": -0.28}, {"member": "CF₃COO", "note": "[La with 1 CF₃COO] + CF₃COOH → [La with 2 CF₃COO] + HF.", "r²SCAN+rVV10": -0.39, "HSE06-D3(BJ)": -0.36, "rev-vdW-DF2": -0.27, "RPBE": 0.4, "ωB97M-V": -0.45}, {"member": "CH₃", "note": "[La with 1 CH₃] + CH₄ → [La with 2 CH₃] + HF. With 2 CH₃, a form with a ligand on a neighbouring atom may lie lower.", "r²SCAN+rVV10": 3.07, "HSE06-D3(BJ)": 2.9, "rev-vdW-DF2": 2.98, "RPBE": 3.14, "ωB97M-V": 2.99}, {"member": "CH₃COO", "note": "[La with 1 CH₃COO] + CH₃COOH → [La with 2 CH₃COO] + HF.", "r²SCAN+rVV10": -0.21, "HSE06-D3(BJ)": -0.24, "rev-vdW-DF2": -0.13, "RPBE": 0.52, "ωB97M-V": -0.29}, {"member": "Cl", "note": "[La with 1 Cl] + HCl → [La with 2 Cl] + HF.", "r²SCAN+rVV10": -0.13, "HSE06-D3(BJ)": -0.28, "rev-vdW-DF2": -0.08, "RPBE": 0.11, "ωB97M-V": -0.17}, {"member": "C₂H₅", "note": "[La with 1 C₂H₅] + C₂H₆ → [La with 2 C₂H₅] + HF.", "r²SCAN+rVV10": 3.1, "HSE06-D3(BJ)": 2.95, "rev-vdW-DF2": 3.03, "RPBE": 3.41, "ωB97M-V": 3.04}, {"member": "H", "note": "[La with 1 H] + H₂ → [La with 2 H] + HF. With 1 H, 1 H lies under the surface, and no way there was calculated. So that state's energy isn't that of binding on top. With 2 H, a form with a ligand on a neighbouring atom may lie lower.", "r²SCAN+rVV10": 2.47, "HSE06-D3(BJ)": 2.23, "rev-vdW-DF2": 2.39, "RPBE": 2.19, "ωB97M-V": 2.38}, {"member": "HCOO", "note": "[La with 1 HCOO] + HCOOH → [La with 2 HCOO] + HF.", "r²SCAN+rVV10": -0.15, "HSE06-D3(BJ)": -0.25, "rev-vdW-DF2": -0.14, "RPBE": 0.16, "ωB97M-V": -0.24}, {"member": "I", "note": "[La with 1 I] + HI → [La with 2 I] + HF.", "r²SCAN+rVV10": -0.13, "HSE06-D3(BJ)": -0.43, "rev-vdW-DF2": -0.03, "RPBE": 0.21, "ωB97M-V": -0.21}, {"member": "Me₂amd", "note": "[La with 1 Me₂amd] + H(Me₂amd) → [La with 2 Me₂amd] + HF. Me₂amd is N,N'-dimethylacetamidinate.", "r²SCAN+rVV10": 0.83, "rev-vdW-DF2": 0.84, "RPBE": 1.79, "ωB97M-V": 0.76}, {"member": "NH₂", "note": "[La with 1 NH₂] + NH₃ → [La with 2 NH₂] + HF.", "r²SCAN+rVV10": 1.69, "HSE06-D3(BJ)": 1.56, "rev-vdW-DF2": 1.63, "RPBE": 1.77, "ωB97M-V": 1.66}, {"member": "NMe₂", "note": "[La with 1 NMe₂] + HNMe₂ → [La with 2 NMe₂] + HF. NMe₂ is dimethylamide. By a learned potential, the surface with 2 NMe₂ on its La atom and 2 F fewer is metastable by about 0.5 eV.", "r²SCAN+rVV10": 1.74, "HSE06-D3(BJ)": 1.61, "rev-vdW-DF2": 1.71, "RPBE": 2.36, "ωB97M-V": 1.75}, {"member": "OCH₃", "note": "[La with 1 OCH₃] + CH₃OH → [La with 2 OCH₃] + HF.", "r²SCAN+rVV10": 0.53, "HSE06-D3(BJ)": 0.45, "rev-vdW-DF2": 0.48, "RPBE": 0.76, "ωB97M-V": 0.51}, {"member": "OH", "note": "[La with 1 OH] + H₂O → [La with 2 OH] + HF.", "r²SCAN+rVV10": 0.61, "HSE06-D3(BJ)": 0.56, "rev-vdW-DF2": 0.58, "RPBE": 0.67, "ωB97M-V": 0.57}, {"member": "OiPr", "note": "[La with 1 OiPr] + iPrOH → [La with 2 OiPr] + HF. OiPr is isopropoxide.", "r²SCAN+rVV10": 0.4, "HSE06-D3(BJ)": 0.29, "rev-vdW-DF2": 0.41, "RPBE": 1.13, "ωB97M-V": 0.34}, {"member": "SCH₃", "note": "[La with 1 SCH₃] + CH₃SH → [La with 2 SCH₃] + HF.", "r²SCAN+rVV10": 0.67, "HSE06-D3(BJ)": 0.41, "rev-vdW-DF2": 0.69, "RPBE": 1.06, "ωB97M-V": 0.66}, {"member": "acac", "note": "[La with 1 acac] + Hacac → [La with 2 acac] + HF. acac is acetylacetonate.", "r²SCAN+rVV10": 0.06, "HSE06-D3(BJ)": -0.11, "rev-vdW-DF2": 0.16, "ωB97M-V": -0.1}, {"member": "acnac", "note": "[La with 1 acnac] + Hacnac → [La with 2 acnac] + HF. With 2 acnac, a ligand is mainly bonded to a neighbouring La atom. acnac is 4-iminopent-2-en-2-olate.", "r²SCAN+rVV10": 0.31, "HSE06-D3(BJ)": 0.1, "rev-vdW-DF2": 0.36, "ωB97M-V": 0.12}, {"member": "dmae", "note": "[La with 1 dmae] + Hdmae → [La with 2 dmae] + HF. dmae is 2-dimethylaminoethoxide.", "r²SCAN+rVV10": -0.16, "HSE06-D3(BJ)": -0.28, "rev-vdW-DF2": -0.11, "RPBE": 0.91, "ωB97M-V": -0.27}, {"member": "hfac", "note": "[La with 1 hfac] + Hhfac → [La with 2 hfac] + HF. hfac is hexafluoroacetylacetonate. By a learned potential, the surface with 2 hfac on its La atom and 2 F fewer is metastable by about 0.2 eV.", "r²SCAN+rVV10": -0.32, "HSE06-D3(BJ)": -0.01, "rev-vdW-DF2": 0.04, "RPBE": 1.71, "ωB97M-V": -0.45}, {"member": "tfac", "note": "[La with 1 tfac] + Htfac → [La with 2 tfac] + HF. tfac is trifluoroacetylacetonate. By a learned potential, the surface with 2 tfac on its La atom and 2 F fewer is metastable by about 0.2 eV. Its own record lists a doubt.", "r²SCAN+rVV10": -0.02, "HSE06-D3(BJ)": 0.02, "rev-vdW-DF2": 0.18, "ωB97M-V": -0.22}]}, {"quantity": "the energy for the atom to leave with its ligands, in eV", "methods_and_checks": ["A model of a step in thermal atomic layer etching. Materials and reagents are varied systematically, so this pair needn't be a known or workable etch. Each value is the energy of its equation's right side less the left, so a large positive one is a very unfavourable step. What isn't in square brackets is a gas. Each gas is the one written molecule, though some would condense or form dimers, as those of Al and Ga do strongly. Plane-wave PAW DFT, with no zero-point terms. Learned potentials proposed the structures, r²SCAN+rVV10 converged them, and any other method is a single point on those. RPBE has no dispersion term, so can put a state that dispersion binds, as it does a large adsorbed molecule, far too high. This sort missed our check against the temperatures at which chlorosilanes and TiCl₄ begin to etch fluoride powders, which tests only an order. Over 17 cases, the energy of an atom's whole removal from one flat face in r²SCAN+rVV10 put 28 of 38 like pairs (74%) in the measured order, where the mark was 75% and chance gives 50%. Those cases rest on seven slabs, and no other ligand or sort of surface was tested. With two or more ligands on the atom, one search alone can miss a far lower form. "], "members": [{"member": "Br", "note": "[La with 2 Br] → [vacancy] + LaFBr₂.", "r²SCAN+rVV10": 6.66, "HSE06-D3(BJ)": 6.48, "rev-vdW-DF2": 5.69, "RPBE": 2.99, "ωB97M-V": 6.98}, {"member": "CF₃COO", "note": "[La with 2 CF₃COO] → [vacancy] + LaF(CF₃COO)₂.", "r²SCAN+rVV10": 6.57, "HSE06-D3(BJ)": 6.03, "rev-vdW-DF2": 5.45, "RPBE": 2.09, "ωB97M-V": 6.81}, {"member": "CH₃", "note": "[La with 2 CH₃] → [vacancy] + LaF(CH₃)₂. With 2 CH₃, a form with a ligand on a neighbouring atom may lie lower.", "r²SCAN+rVV10": 5.94, "HSE06-D3(BJ)": 5.59, "rev-vdW-DF2": 5.02, "RPBE": 2.41, "ωB97M-V": 6.21}, {"member": "CH₃COO", "note": "[La with 2 CH₃COO] → [vacancy] + LaF(CH₃COO)₂.", "r²SCAN+rVV10": 6.25, "HSE06-D3(BJ)": 5.87, "rev-vdW-DF2": 5.24, "RPBE": 2.13, "ωB97M-V": 6.52}, {"member": "Cl", "note": "[La with 2 Cl] → [vacancy] + LaFCl₂.", "r²SCAN+rVV10": 6.64, "HSE06-D3(BJ)": 6.38, "rev-vdW-DF2": 5.69, "RPBE": 3.03, "ωB97M-V": 6.93}, {"member": "C₂H₅", "note": "[La with 2 C₂H₅] → [vacancy] + LaF(C₂H₅)₂.", "r²SCAN+rVV10": 5.77, "HSE06-D3(BJ)": 5.44, "rev-vdW-DF2": 4.86, "RPBE": 1.96, "ωB97M-V": 6.06}, {"member": "H", "note": "[La with 2 H] → [vacancy] + LaH₂F. With 2 H, a form with a ligand on a neighbouring atom may lie lower.", "r²SCAN+rVV10": 6.59, "HSE06-D3(BJ)": 6.35, "rev-vdW-DF2": 5.82, "RPBE": 3.9, "ωB97M-V": 6.72}, {"member": "HCOO", "note": "[La with 2 HCOO] → [vacancy] + LaF(HCOO)₂.", "r²SCAN+rVV10": 6.19, "HSE06-D3(BJ)": 5.87, "rev-vdW-DF2": 5.26, "RPBE": 2.55, "ωB97M-V": 6.46}, {"member": "I", "note": "[La with 2 I] → [vacancy] + LaFI₂.", "r²SCAN+rVV10": 6.64, "HSE06-D3(BJ)": 6.59, "rev-vdW-DF2": 5.68, "RPBE": 2.88, "ωB97M-V": 7.0}, {"member": "Me₂amd", "note": "[La with 2 Me₂amd] → [vacancy] + LaF(Me₂amd)₂.", "r²SCAN+rVV10": 5.58, "HSE06-D3(BJ)": 5.33, "rev-vdW-DF2": 4.59, "RPBE": 0.86, "ωB97M-V": 5.82}, {"member": "NH₂", "note": "[La with 2 NH₂] → [vacancy] + LaF(NH₂)₂.", "r²SCAN+rVV10": 6.25, "HSE06-D3(BJ)": 5.89, "rev-vdW-DF2": 5.3, "RPBE": 2.77, "ωB97M-V": 6.41}, {"member": "NMe₂", "note": "[La with 2 NMe₂] → [vacancy] + LaF(NMe₂)₂. By a learned potential, the surface with 2 NMe₂ on its La atom and 2 F fewer is metastable by about 0.5 eV.", "r²SCAN+rVV10": 5.78, "HSE06-D3(BJ)": 5.48, "rev-vdW-DF2": 4.83, "RPBE": 1.57, "ωB97M-V": 6.08}, {"member": "OCH₃", "note": "[La with 2 OCH₃] → [vacancy] + LaF(OCH₃)₂.", "r²SCAN+rVV10": 6.52, "HSE06-D3(BJ)": 6.15, "rev-vdW-DF2": 5.57, "RPBE": 2.84, "ωB97M-V": 6.76}, {"member": "OH", "note": "[La with 2 OH] → [vacancy] + LaF(OH)₂.", "r²SCAN+rVV10": 6.52, "HSE06-D3(BJ)": 6.11, "rev-vdW-DF2": 5.56, "RPBE": 3.17, "ωB97M-V": 6.73}, {"member": "OiPr", "note": "[La with 2 OiPr] → [vacancy] + LaF(OiPr)₂.", "r²SCAN+rVV10": 6.82, "HSE06-D3(BJ)": 6.49, "rev-vdW-DF2": 5.75, "RPBE": 2.3, "ωB97M-V": 7.14}, {"member": "SCH₃", "note": "[La with 2 SCH₃] → [vacancy] + LaF(SCH₃)₂.", "r²SCAN+rVV10": 6.8, "HSE06-D3(BJ)": 6.72, "rev-vdW-DF2": 5.87, "RPBE": 3.01, "ωB97M-V": 7.11}, {"member": "acac", "note": "[La with 2 acac] → [vacancy] + LaF(acac)₂.", "r²SCAN+rVV10": 5.66, "HSE06-D3(BJ)": 5.4, "rev-vdW-DF2": 4.61, "ωB97M-V": 5.89}, {"member": "acnac", "note": "[La with 2 acnac] → [vacancy] + LaF(acnac)₂. With 2 acnac, a ligand is mainly bonded to a neighbouring La atom.", "r²SCAN+rVV10": 5.94, "HSE06-D3(BJ)": 5.71, "rev-vdW-DF2": 4.92, "RPBE": 1.13, "ωB97M-V": 6.24}, {"member": "dmae", "note": "[La with 2 dmae] → [vacancy] + LaF(dmae)₂.", "r²SCAN+rVV10": 6.96, "HSE06-D3(BJ)": 6.7, "rev-vdW-DF2": 5.91, "RPBE": 2.23, "ωB97M-V": 7.29}, {"member": "hfac", "note": "[La with 2 hfac] → [vacancy] + LaF(hfac)₂. By a learned potential, the surface with 2 hfac on its La atom and 2 F fewer is metastable by about 0.2 eV.", "r²SCAN+rVV10": 6.06, "HSE06-D3(BJ)": 5.25, "rev-vdW-DF2": 4.71, "RPBE": 0.24, "ωB97M-V": 6.3}, {"member": "tfac", "note": "[La with 2 tfac] → [vacancy] + LaF(tfac)₂. By a learned potential, the surface with 2 tfac on its La atom and 2 F fewer is metastable by about 0.2 eV. Its own record lists a doubt.", "r²SCAN+rVV10": 5.83, "HSE06-D3(BJ)": 5.27, "rev-vdW-DF2": 4.64, "ωB97M-V": 6.1}]}, {"quantity": "the energy of the whole removal from this site, in eV", "methods_and_checks": ["A model of a step in thermal atomic layer etching. Materials and reagents are varied systematically, so this pair needn't be a known or workable etch. Each value is the energy of its equation's right side less the left, so a large positive one is a very unfavourable step. What isn't in square brackets is a gas. Each gas is the one written molecule, though some would condense or form dimers, as those of Al and Ga do strongly. Plane-wave PAW DFT, with no zero-point terms. Learned potentials proposed the structures, r²SCAN+rVV10 converged them, and any other method is a single point on those. RPBE has no dispersion term, so can put a state that dispersion binds, as it does a large adsorbed molecule, far too high. This sort missed our check against the temperatures at which chlorosilanes and TiCl₄ begin to etch fluoride powders, which tests only an order. Over 17 cases, the energy of an atom's whole removal from one flat face in r²SCAN+rVV10 put 28 of 38 like pairs (74%) in the measured order, where the mark was 75% and chance gives 50%. Those cases rest on seven slabs, and no other ligand or sort of surface was tested. With two or more ligands on the atom, one search alone can miss a far lower form. "], "members": [{"member": "Br", "note": "[surface] + 2 HBr → [vacancy] + LaFBr₂ + 2 HF.", "r²SCAN+rVV10": 6.21, "HSE06-D3(BJ)": 5.63, "rev-vdW-DF2": 5.42, "RPBE": 3.11, "ωB97M-V": 6.41}, {"member": "CF₃COO", "note": "[surface] + 2 CF₃COOH → [vacancy] + LaF(CF₃COO)₂ + 2 HF.", "r²SCAN+rVV10": 5.91, "HSE06-D3(BJ)": 5.43, "rev-vdW-DF2": 5.04, "RPBE": 2.98, "ωB97M-V": 6.03}, {"member": "CH₃", "note": "[surface] + 2 CH₄ → [vacancy] + LaF(CH₃)₂ + 2 HF.", "r²SCAN+rVV10": 12.04, "HSE06-D3(BJ)": 11.36, "rev-vdW-DF2": 10.97, "RPBE": 8.64, "ωB97M-V": 12.19}, {"member": "CH₃COO", "note": "[surface] + 2 CH₃COOH → [vacancy] + LaF(CH₃COO)₂ + 2 HF.", "r²SCAN+rVV10": 6.0, "HSE06-D3(BJ)": 5.5, "rev-vdW-DF2": 5.11, "RPBE": 3.07, "ωB97M-V": 6.11}, {"member": "Cl", "note": "[surface] + 2 HCl → [vacancy] + LaFCl₂ + 2 HF.", "r²SCAN+rVV10": 6.36, "HSE06-D3(BJ)": 5.8, "rev-vdW-DF2": 5.51, "RPBE": 3.21, "ωB97M-V": 6.54}, {"member": "C₂H₅", "note": "[surface] + 2 C₂H₆ → [vacancy] + LaF(C₂H₅)₂ + 2 HF.", "r²SCAN+rVV10": 11.87, "HSE06-D3(BJ)": 11.24, "rev-vdW-DF2": 10.83, "RPBE": 8.67, "ωB97M-V": 12.07}, {"member": "H", "note": "[surface] + 2 H₂ → [vacancy] + LaH₂F + 2 HF.", "r²SCAN+rVV10": 11.37, "HSE06-D3(BJ)": 10.58, "rev-vdW-DF2": 10.37, "RPBE": 7.9, "ωB97M-V": 11.36}, {"member": "HCOO", "note": "[surface] + 2 HCOOH → [vacancy] + LaF(HCOO)₂ + 2 HF.", "r²SCAN+rVV10": 6.05, "HSE06-D3(BJ)": 5.56, "rev-vdW-DF2": 5.18, "RPBE": 3.11, "ωB97M-V": 6.16}, {"member": "I", "note": "[surface] + 2 HI → [vacancy] + LaFI₂ + 2 HF.", "r²SCAN+rVV10": 6.36, "HSE06-D3(BJ)": 5.74, "rev-vdW-DF2": 5.6, "RPBE": 3.27, "ωB97M-V": 6.56}, {"member": "Me₂amd", "note": "[surface] + 2 H(Me₂amd) → [vacancy] + LaF(Me₂amd)₂ + 2 HF.", "r²SCAN+rVV10": 7.32, "HSE06-D3(BJ)": 6.7, "rev-vdW-DF2": 6.36, "RPBE": 4.41, "ωB97M-V": 7.43}, {"member": "NH₂", "note": "[surface] + 2 NH₃ → [vacancy] + LaF(NH₂)₂ + 2 HF.", "r²SCAN+rVV10": 9.47, "HSE06-D3(BJ)": 8.87, "rev-vdW-DF2": 8.41, "RPBE": 6.15, "ωB97M-V": 9.58}, {"member": "NMe₂", "note": "[surface] + 2 HNMe₂ → [vacancy] + LaF(NMe₂)₂ + 2 HF.", "r²SCAN+rVV10": 9.34, "HSE06-D3(BJ)": 8.76, "rev-vdW-DF2": 8.27, "RPBE": 6.17, "ωB97M-V": 9.59}, {"member": "OCH₃", "note": "[surface] + 2 CH₃OH → [vacancy] + LaF(OCH₃)₂ + 2 HF.", "r²SCAN+rVV10": 7.61, "HSE06-D3(BJ)": 7.09, "rev-vdW-DF2": 6.55, "RPBE": 4.39, "ωB97M-V": 7.79}, {"member": "OH", "note": "[surface] + 2 H₂O → [vacancy] + LaF(OH)₂ + 2 HF.", "r²SCAN+rVV10": 7.76, "HSE06-D3(BJ)": 7.25, "rev-vdW-DF2": 6.71, "RPBE": 4.51, "ωB97M-V": 7.87}, {"member": "OiPr", "note": "[surface] + 2 iPrOH → [vacancy] + LaF(OiPr)₂ + 2 HF.", "r²SCAN+rVV10": 7.59, "HSE06-D3(BJ)": 7.04, "rev-vdW-DF2": 6.53, "RPBE": 4.44, "ωB97M-V": 7.77}, {"member": "SCH₃", "note": "[surface] + 2 CH₃SH → [vacancy] + LaF(SCH₃)₂ + 2 HF.", "r²SCAN+rVV10": 8.14, "HSE06-D3(BJ)": 7.54, "rev-vdW-DF2": 7.25, "RPBE": 5.06, "ωB97M-V": 8.41}, {"member": "acac", "note": "[surface] + 2 Hacac → [vacancy] + LaF(acac)₂ + 2 HF.", "r²SCAN+rVV10": 5.69, "HSE06-D3(BJ)": 5.13, "rev-vdW-DF2": 4.84, "RPBE": 2.82, "ωB97M-V": 5.66}, {"member": "acnac", "note": "[surface] + 2 Hacnac → [vacancy] + LaF(acnac)₂ + 2 HF.", "r²SCAN+rVV10": 6.5, "HSE06-D3(BJ)": 5.91, "rev-vdW-DF2": 5.61, "RPBE": 3.62, "ωB97M-V": 6.5}, {"member": "dmae", "note": "[surface] + 2 Hdmae → [vacancy] + LaF(dmae)₂ + 2 HF.", "r²SCAN+rVV10": 6.57, "HSE06-D3(BJ)": 6.09, "rev-vdW-DF2": 5.62, "RPBE": 3.93, "ωB97M-V": 6.72}, {"member": "hfac", "note": "[surface] + 2 Hhfac → [vacancy] + LaF(hfac)₂ + 2 HF.", "r²SCAN+rVV10": 5.39, "HSE06-D3(BJ)": 4.86, "rev-vdW-DF2": 4.57, "RPBE": 2.55, "ωB97M-V": 5.41}, {"member": "tfac", "note": "[surface] + 2 Htfac → [vacancy] + LaF(tfac)₂ + 2 HF. Its own record lists a doubt.", "r²SCAN+rVV10": 5.59, "HSE06-D3(BJ)": 5.03, "rev-vdW-DF2": 4.76, "RPBE": 2.75, "ωB97M-V": 5.55}], "agreement": {"margin": 0.03, "all methods but RPBE": {"on_each_member's_sign": {"agree": 21, "disagree": 0}, "on_each_pair's_order": {"agree": 203, "disagree": 3, "too_close_to_tell": 4}}, "all methods": {"on_each_member's_sign": {"agree": 21, "disagree": 0}, "on_each_pair's_order": {"agree": 199, "disagree": 4, "too_close_to_tell": 7}}, "HSE06-D3(BJ) against r²SCAN+rVV10": {"on_each_member's_sign": {"agree": 21, "disagree": 0}, "on_each_pair's_order": {"agree": 208, "disagree": 0, "too_close_to_tell": 2}, "mean_difference": -0.573, "mean_absolute_difference_as_percent_of_the_mean_size": 7.6, "mean_absolute_difference_in_changes_between_members_as_percent_of_their_mean_size": 3.5}, "rev-vdW-DF2 against r²SCAN+rVV10": {"on_each_member's_sign": {"agree": 21, "disagree": 0}, "on_each_pair's_order": {"agree": 205, "disagree": 0, "too_close_to_tell": 5}, "mean_difference": -0.935, "mean_absolute_difference_as_percent_of_the_mean_size": 12.3, "mean_absolute_difference_in_changes_between_members_as_percent_of_their_mean_size": 5.3}, "ωB97M-V against r²SCAN+rVV10": {"on_each_member's_sign": {"agree": 21, "disagree": 0}, "on_each_pair's_order": {"agree": 205, "disagree": 2, "too_close_to_tell": 3}, "mean_difference": 0.122, "mean_absolute_difference_as_percent_of_the_mean_size": 1.7, "mean_absolute_difference_in_changes_between_members_as_percent_of_their_mean_size": 4.5}, "RPBE against r²SCAN+rVV10": {"on_each_member's_sign": {"agree": 21, "disagree": 0}, "on_each_pair's_order": {"agree": 203, "disagree": 0, "too_close_to_tell": 7}, "mean_difference": -3.07, "mean_absolute_difference_as_percent_of_the_mean_size": 40.5, "mean_absolute_difference_in_changes_between_members_as_percent_of_their_mean_size": 10.7}}}, {"quantity": "the energy of the whole removal from the bulk crystal, in eV", "methods_and_checks": ["A model of a step in thermal atomic layer etching. Materials and reagents are varied systematically, so this pair needn't be a known or workable etch. Each value is the energy of its equation's right side less the left, so a large positive one is a very unfavourable step. What isn't in square brackets is a gas. Each gas is the one written molecule, though some would condense or form dimers, as those of Al and Ga do strongly. Plane-wave PAW DFT, with no zero-point terms. Learned potentials proposed the structures, r²SCAN+rVV10 converged them, and any other method is a single point on those. RPBE has no dispersion term, so can put a state that dispersion binds, as it does a large adsorbed molecule, far too high. This sort missed our check against the temperatures at which chlorosilanes and TiCl₄ begin to etch fluoride powders, which tests only an order. Over 17 cases, the energy of an atom's whole removal from one flat face in r²SCAN+rVV10 put 28 of 38 like pairs (74%) in the measured order, where the mark was 75% and chance gives 50%. Those cases rest on seven slabs, and no other ligand or sort of surface was tested. With two or more ligands on the atom, one search alone can miss a far lower form. "], "members": [{"member": "Br", "note": "[La's share of the crystal] + 2 HBr → LaFBr₂ + 2 HF.", "r²SCAN+rVV10": 4.48, "HSE06-D3(BJ)": 4.17, "rev-vdW-DF2": 4.02, "RPBE": 2.44, "ωB97M-V": 4.64}, {"member": "CF₃COO", "note": "[La's share of the crystal] + 2 CF₃COOH → LaF(CF₃COO)₂ + 2 HF.", "r²SCAN+rVV10": 4.18, "HSE06-D3(BJ)": 3.96, "rev-vdW-DF2": 3.65, "RPBE": 2.31, "ωB97M-V": 4.26}, {"member": "CH₃", "note": "[La's share of the crystal] + 2 CH₄ → LaF(CH₃)₂ + 2 HF.", "r²SCAN+rVV10": 10.31, "HSE06-D3(BJ)": 9.9, "rev-vdW-DF2": 9.58, "RPBE": 7.98, "ωB97M-V": 10.42}, {"member": "CH₃COO", "note": "[La's share of the crystal] + 2 CH₃COOH → LaF(CH₃COO)₂ + 2 HF.", "r²SCAN+rVV10": 4.26, "HSE06-D3(BJ)": 4.03, "rev-vdW-DF2": 3.72, "RPBE": 2.41, "ωB97M-V": 4.34}, {"member": "Cl", "note": "[La's share of the crystal] + 2 HCl → LaFCl₂ + 2 HF.", "r²SCAN+rVV10": 4.62, "HSE06-D3(BJ)": 4.33, "rev-vdW-DF2": 4.12, "RPBE": 2.55, "ωB97M-V": 4.77}, {"member": "C₂H₅", "note": "[La's share of the crystal] + 2 C₂H₆ → LaF(C₂H₅)₂ + 2 HF.", "r²SCAN+rVV10": 10.14, "HSE06-D3(BJ)": 9.77, "rev-vdW-DF2": 9.44, "RPBE": 8.0, "ωB97M-V": 10.31}, {"member": "H", "note": "[La's share of the crystal] + 2 H₂ → LaH₂F + 2 HF.", "r²SCAN+rVV10": 9.64, "HSE06-D3(BJ)": 9.11, "rev-vdW-DF2": 8.97, "RPBE": 7.24, "ωB97M-V": 9.59}, {"member": "HCOO", "note": "[La's share of the crystal] + 2 HCOOH → LaF(HCOO)₂ + 2 HF.", "r²SCAN+rVV10": 4.31, "HSE06-D3(BJ)": 4.1, "rev-vdW-DF2": 3.78, "RPBE": 2.45, "ωB97M-V": 4.39}, {"member": "I", "note": "[La's share of the crystal] + 2 HI → LaFI₂ + 2 HF.", "r²SCAN+rVV10": 4.62, "HSE06-D3(BJ)": 4.27, "rev-vdW-DF2": 4.21, "RPBE": 2.61, "ωB97M-V": 4.79}, {"member": "Me₂amd", "note": "[La's share of the crystal] + 2 H(Me₂amd) → LaF(Me₂amd)₂ + 2 HF.", "r²SCAN+rVV10": 5.59, "HSE06-D3(BJ)": 5.23, "rev-vdW-DF2": 4.97, "RPBE": 3.75, "ωB97M-V": 5.66}, {"member": "NH₂", "note": "[La's share of the crystal] + 2 NH₃ → LaF(NH₂)₂ + 2 HF.", "r²SCAN+rVV10": 7.73, "HSE06-D3(BJ)": 7.4, "rev-vdW-DF2": 7.02, "RPBE": 5.49, "ωB97M-V": 7.81}, {"member": "NMe₂", "note": "[La's share of the crystal] + 2 HNMe₂ → LaF(NMe₂)₂ + 2 HF.", "r²SCAN+rVV10": 7.6, "HSE06-D3(BJ)": 7.29, "rev-vdW-DF2": 6.88, "RPBE": 5.51, "ωB97M-V": 7.82}, {"member": "OCH₃", "note": "[La's share of the crystal] + 2 CH₃OH → LaF(OCH₃)₂ + 2 HF.", "r²SCAN+rVV10": 5.87, "HSE06-D3(BJ)": 5.62, "rev-vdW-DF2": 5.16, "RPBE": 3.72, "ωB97M-V": 6.02}, {"member": "OH", "note": "[La's share of the crystal] + 2 H₂O → LaF(OH)₂ + 2 HF.", "r²SCAN+rVV10": 6.02, "HSE06-D3(BJ)": 5.78, "rev-vdW-DF2": 5.32, "RPBE": 3.85, "ωB97M-V": 6.1}, {"member": "OiPr", "note": "[La's share of the crystal] + 2 iPrOH → LaF(OiPr)₂ + 2 HF.", "r²SCAN+rVV10": 5.85, "HSE06-D3(BJ)": 5.57, "rev-vdW-DF2": 5.14, "RPBE": 3.78, "ωB97M-V": 6.0}, {"member": "SCH₃", "note": "[La's share of the crystal] + 2 CH₃SH → LaF(SCH₃)₂ + 2 HF.", "r²SCAN+rVV10": 6.41, "HSE06-D3(BJ)": 6.08, "rev-vdW-DF2": 5.85, "RPBE": 4.4, "ωB97M-V": 6.64}, {"member": "acac", "note": "[La's share of the crystal] + 2 Hacac → LaF(acac)₂ + 2 HF.", "r²SCAN+rVV10": 3.96, "HSE06-D3(BJ)": 3.66, "rev-vdW-DF2": 3.45, "RPBE": 2.15, "ωB97M-V": 3.89}, {"member": "acnac", "note": "[La's share of the crystal] + 2 Hacnac → LaF(acnac)₂ + 2 HF.", "r²SCAN+rVV10": 4.76, "HSE06-D3(BJ)": 4.44, "rev-vdW-DF2": 4.22, "RPBE": 2.95, "ωB97M-V": 4.73}, {"member": "dmae", "note": "[La's share of the crystal] + 2 Hdmae → LaF(dmae)₂ + 2 HF.", "r²SCAN+rVV10": 4.84, "HSE06-D3(BJ)": 4.62, "rev-vdW-DF2": 4.23, "RPBE": 3.27, "ωB97M-V": 4.95}, {"member": "hfac", "note": "[La's share of the crystal] + 2 Hhfac → LaF(hfac)₂ + 2 HF.", "r²SCAN+rVV10": 3.66, "HSE06-D3(BJ)": 3.39, "rev-vdW-DF2": 3.18, "RPBE": 1.89, "ωB97M-V": 3.65}, {"member": "tfac", "note": "[La's share of the crystal] + 2 Htfac → LaF(tfac)₂ + 2 HF. Its own record lists a doubt.", "r²SCAN+rVV10": 3.86, "HSE06-D3(BJ)": 3.56, "rev-vdW-DF2": 3.37, "RPBE": 2.08, "ωB97M-V": 3.78}], "agreement": {"margin": 0.03, "all methods but RPBE": {"on_each_member's_sign": {"agree": 21, "disagree": 0}, "on_each_pair's_order": {"agree": 203, "disagree": 3, "too_close_to_tell": 4}}, "all methods": {"on_each_member's_sign": {"agree": 21, "disagree": 0}, "on_each_pair's_order": {"agree": 198, "disagree": 4, "too_close_to_tell": 8}}, "HSE06-D3(BJ) against r²SCAN+rVV10": {"on_each_member's_sign": {"agree": 21, "disagree": 0}, "on_each_pair's_order": {"agree": 208, "disagree": 0, "too_close_to_tell": 2}, "mean_difference": -0.306, "mean_absolute_difference_as_percent_of_the_mean_size": 5.2, "mean_absolute_difference_in_changes_between_members_as_percent_of_their_mean_size": 3.6}, "rev-vdW-DF2 against r²SCAN+rVV10": {"on_each_member's_sign": {"agree": 21, "disagree": 0}, "on_each_pair's_order": {"agree": 205, "disagree": 0, "too_close_to_tell": 5}, "mean_difference": -0.592, "mean_absolute_difference_as_percent_of_the_mean_size": 10.1, "mean_absolute_difference_in_changes_between_members_as_percent_of_their_mean_size": 5.3}, "ωB97M-V against r²SCAN+rVV10": {"on_each_member's_sign": {"agree": 21, "disagree": 0}, "on_each_pair's_order": {"agree": 205, "disagree": 2, "too_close_to_tell": 3}, "mean_difference": 0.0881, "mean_absolute_difference_as_percent_of_the_mean_size": 1.9, "mean_absolute_difference_in_changes_between_members_as_percent_of_their_mean_size": 4.6}, "RPBE against r²SCAN+rVV10": {"on_each_member's_sign": {"agree": 21, "disagree": 0}, "on_each_pair's_order": {"agree": 202, "disagree": 0, "too_close_to_tell": 8}, "mean_difference": -1.99, "mean_absolute_difference_as_percent_of_the_mean_size": 34.1, "mean_absolute_difference_in_changes_between_members_as_percent_of_their_mean_size": 10.6}}}]}